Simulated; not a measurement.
{"material": "Pnma Co₂Si(100) on Pnma PtSi(011)", "family": "joints between two conductors", "design": {"substrate": "PtSi", "film": "Co2Si", "fit": 1}, "method": "One abrupt interface between two stoichiometric slabs in vacuum, at 0 K, with the film strained to the substrate. Indices are on the axes of each space group's standard setting. Each crystal was relaxed beforehand in r²SCAN+rVV10 in VASP. The learned potential PET-MAD ranked its faces and endings, and with D3 chose the arrangement, and but for magnetic metals and some other magnets set the film's thinning and inner displacements and each slab's far face, which DFT holds as they are. r²SCAN+rVV10 in our DFT code (PAW, 480 eV, dipole correction) relaxed up to 6 Å on each side of the interface, and the same atoms of each slab alone, for up to three pairs of endings. The values are those of the pair with the highest work of separation less the cost of its two cuts, which is the potential's less what the bare slabs gain in DFT.", "check_against_measurements": {"summary": "The works were compared with published values for 30 pairs. The 6 pairs of solid elements, whose values rest on estimated surface energies, were 0.27 J/m² off (root mean square), but the 24 of a metal on a carbide, nitride or boride, mostly measured as liquid drops and then raised by 28% (the median by which the solid metals' calculated surface energies exceed their liquids' measured surface tensions), were 1.3 J/m² too high on average, and their differences hardly beat predicting none (1.15 against 1.26 J/m²). The work functions of 41 faces, nearly all of elements, were 0.31 eV off, and 0.11 eV too low on average. Works between other compounds, and the distance, are unchecked. About a fifth of the library was added after this comparison: most of its magnets, ordered alloys and semimetals, every crystal of over 24 atoms, and those with Pr, Nd or a noble gas.", "properties": {"work of separation": {"bar": "missed, with an error in a change of 1.18 J/m², against a bar of 0.45 and 1.44 for predicting no change", "least_change_taken_as_resolved": "1.45 J/m²"}, "contact potential": {"bar": "missed, with an error in a change of 0.41 eV, against a bar of 0.30 and 0.82 for predicting no change", "least_change_taken_as_resolved": "0.45 eV"}}}, "warnings": ["Co₂Si is taken to have no magnetic order, and so has no spin here, whether or not r²SCAN would give it a moment.", "Nothing tests how far the two crystals would react in time, or whether this interface could be grown. Other faces, endings or oxygen contents can give very different values."], "substrate": {"formula": "PtSi", "space_group": "Pnma", "lattice_lengths_A": [5.611, 3.606, 5.932], "face": "(011)", "cells_in_the_ending": 1, "outer_planes_before_relaxing": "Si₂, Pt₂ at 0.9 Å, Pt₂ at 1.2 Å, Si₂ at 2.1 Å", "on_the_relaxed_bare_face": "each element's outermost atom lies at a depth of 0.0 Å for Si and 1.0 Å for Pt", "bare_work_function_eV": 5.03}, "film": {"formula": "Co2Si", "space_group": "Pnma", "lattice_lengths_A": [4.798, 3.659, 6.982], "face": "(100)", "cells_in_the_ending": 1, "outer_planes_before_relaxing": "Co, Co at 0.4 Å, CoSi at 1.1 Å, CoSi at 1.7 Å", "on_the_relaxed_bare_face": "each element's outermost atom lies at a depth of 0.0 Å for Co and 0.7 Å for Si", "note": "The lattice lengths are the unstrained crystal's, and the bare levels the strained film's.", "bare_work_function_eV": 4.06}, "fit": "3 cells of Co₂Si(100) on 2 of PtSi(011), with [001] along [01-1], in 77.9 Å² and 154 atoms; the film is strained by +2.2% and −0.6% in the plane and −0.4% along its normal", "values": {"work_of_separation_J_per_m2": 3.64, "shortest_distance_across_A": 2.21, "contact_potential_eV": -0.97}, "standard_errors": {}, "definitions": {"work_of_separation_J_per_m2": "The energy to part the interface into two relaxed slabs, with the film still strained.", "shortest_distance_across_A": "The shortest distance between an atom of the substrate and one of the film.", "contact_potential_eV": "The film's work function less the substrate's, on the bare faces that join."}, "search": ["the learned potential PET-MAD, with D3's dispersion, relaxed 48 placings of 3 pairs of endings, and has a work of separation of 3.84 J/m² for this one", "PtSi ends, before relaxing and in one cell of its face, in Si₂, Pt₂ at 0.9 Å, Pt₂ at 1.2 Å, Si₂ at 2.1 Å", "Co₂Si ends, before relaxing and in one cell of its face, in Co, Co at 0.4 Å, CoSi at 1.1 Å, CoSi at 1.7 Å"], "other_endings": ["in the same DFT with Co₂Si ending in Co, CoSi at 0.7 Å, CoSi at 1.3 Å, Co at 2.0 Å, which ranks 0.21 J/m² behind: contact potential −0.62 eV and work of separation 3.33 J/m², with a bare work function of 4.41 eV for Co₂Si and Co–Si nearest across (its joined cell's furthest atom, of Si, moved 1.06 Å)", "in the same DFT with Co₂Si ending in CoSi, CoSi at 0.7 Å, Co at 1.4 Å, Co at 1.8 Å, which ranks 0.77 J/m² behind: contact potential −0.23 eV and work of separation 2.88 J/m², with a bare work function of 4.80 eV for Co₂Si and Co–Si nearest across (its joined cell's furthest atom, of Si, moved 1.20 Å; less sure, for a rearranged joined cell and the start of a reaction or of mixing)"], "bonding": "shortest distance across 2.21 Å (Co–Si, the film's atom first); contacts within 1.17 times their covalent radii and 0.7 Å of both atoms' shortest: Co–Si 15.4 per nm² at 2.21–2.51 Å, Si–Si 1.3 per nm² at 2.42 Å, Co–Pt 12.8 per nm² at 2.48–2.96 Å", "structure": {"cell_A": [[0.0, 6.942, 0.0], [-11.221, 0.0, 0.0], [0.0, 0.0, 38.4]], "symbols": "Si Si Pt Pt Pt Pt Si Si Si Si Pt Pt Pt Pt Si Si Si Si Pt Pt Pt Pt Si Si Si Si Pt Pt Pt Pt Si Si Si Si Pt Pt Pt Pt Si Si Si Si Pt Pt Pt Pt Si Si Si Si Pt Pt Pt Pt Si Si Si Si Pt Pt Pt Pt Si Si Co Si Si Co Co Co Co Si Si Co Co Co Co Si Si Co Co Co Co Si Si Co Co Co Co Si Si Co Co Co Co Si Si Co Co Co Co Si Si Co Co Co Co Si Si Co Co Co Co Si Si Co Co Co Co Si Si Co Co Co Co Si Si Co Co Co Co Si Si Co Co Co Co Si Si Co Co Co Co Si Si Co Co Co Co Si Si Co Co Co", "substrate_atoms": 64, "positions_from_the_learned_potential_A": [[-0.97, 3.05, 7.61], [-1.84, 6.52, 7.61], [-2.81, 1.65, 8.42], [-0.0, 5.12, 8.43], [-2.77, 4.51, 8.66], [-5.66, 1.03, 8.66], [-4.6, 3.09, 9.39], [-3.83, 6.56, 9.39], [-1.03, 4.79, 10.54], [-1.77, 1.32, 10.54], [-2.81, 3.37, 11.41], [-0.0, 6.84, 11.41], [-2.83, 6.26, 11.67], [-5.59, 2.78, 11.67], [-4.62, 4.84, 12.55], [-3.8, 1.37, 12.55], [-1.03, 6.56, 13.6], [-1.84, 3.09, 13.61], [-2.8, 5.14, 14.51], [-0.04, 1.69, 14.43], [-2.82, 1.1, 14.74], [-5.59, 4.56, 14.71], [-4.6, 6.62, 15.57], [-3.84, 3.13, 15.71], [-1.06, 1.38, 16.7], [-1.81, 4.85, 16.75], [-2.86, 6.92, 17.39], [-11.17, 3.47, 17.29], [-2.73, 2.88, 17.86], [-5.63, 6.23, 17.66], [-4.48, 0.94, 19.06], [-3.78, 4.97, 18.78], [-6.58, 3.05, 7.61], [-7.45, 6.52, 7.61], [-8.42, 1.65, 8.42], [-5.61, 5.12, 8.43], [-8.38, 4.51, 8.66], [-0.05, 1.03, 8.66], [-10.21, 3.09, 9.39], [-9.44, 6.56, 9.39], [-6.64, 4.79, 10.54], [-7.38, 1.32, 10.54], [-8.42, 3.37, 11.41], [-5.61, 6.84, 11.41], [-8.44, 6.26, 11.67], [-11.2, 2.78, 11.67], [-10.23, 4.84, 12.55], [-9.41, 1.37, 12.55], [-6.62, 6.57, 13.61], [-7.4, 3.12, 13.61], [-8.4, 5.22, 14.49], [-5.62, 1.68, 14.44], [-8.42, 1.14, 14.78], [-0.03, 4.58, 14.67], [-10.2, 6.63, 15.57], [-9.46, 3.21, 15.47], [-6.55, 1.31, 16.76], [-7.46, 4.79, 16.76], [-8.4, 6.75, 17.82], [-5.59, 3.42, 17.4], [-8.39, 2.61, 17.44], [-0.0, 6.33, 17.65], [-10.28, 1.51, 18.58], [-9.5, 4.75, 18.74], [-8.24, 0.9, 30.79], [-8.24, 5.6, 30.67], [-10.11, 2.07, 30.24], [-10.11, 4.41, 30.06], [-10.11, 6.73, 29.58], [-8.24, 2.97, 29.27], [-8.24, 5.31, 28.45], [-8.24, 0.7, 28.48], [-10.11, 4.14, 27.86], [-10.11, 1.83, 27.85], [-10.11, 6.4, 27.16], [-8.24, 3.33, 26.83], [-8.24, 0.94, 26.2], [-8.24, 5.58, 26.05], [-10.11, 2.11, 25.57], [-10.11, 4.41, 25.45], [-10.12, 6.82, 24.8], [-8.23, 2.91, 24.48], [-8.24, 5.32, 23.79], [-8.23, 0.68, 23.72], [-10.12, 4.14, 23.22], [-10.11, 1.83, 23.14], [-10.14, 6.37, 22.41], [-8.23, 3.36, 22.14], [-8.23, 0.95, 21.49], [-8.24, 5.63, 21.15], [-10.11, 2.06, 20.93], [-10.1, 4.38, 20.86], [-10.04, 6.77, 20.04], [-8.34, 3.0, 19.85], [-0.76, 0.9, 30.79], [-0.76, 5.6, 30.67], [-2.63, 2.07, 30.24], [-2.63, 4.41, 30.06], [-2.63, 6.73, 29.58], [-0.76, 2.97, 29.27], [-0.76, 5.31, 28.45], [-0.76, 0.7, 28.48], [-2.63, 4.14, 27.86], [-2.63, 1.83, 27.85], [-2.63, 6.4, 27.16], [-0.76, 3.33, 26.83], [-0.76, 0.94, 26.2], [-0.76, 5.58, 26.05], [-2.63, 2.11, 25.57], [-2.63, 4.41, 25.45], [-2.63, 6.83, 24.79], [-0.78, 2.89, 24.45], [-0.77, 5.31, 23.8], [-0.77, 0.66, 23.65], [-2.63, 4.13, 23.18], [-2.64, 1.83, 23.02], [-2.6, 6.34, 22.38], [-0.76, 3.33, 22.07], [-0.78, 0.9, 21.39], [-0.75, 5.61, 20.99], [-2.59, 2.08, 20.69], [-2.63, 4.36, 20.73], [-2.72, 6.73, 20.03], [-0.62, 2.93, 19.71], [-4.5, 0.9, 30.79], [-4.5, 5.6, 30.67], [-6.37, 2.07, 30.24], [-6.37, 4.41, 30.06], [-6.37, 6.73, 29.58], [-4.5, 2.97, 29.27], [-4.5, 5.31, 28.45], [-4.5, 0.7, 28.48], [-6.37, 4.14, 27.86], [-6.37, 1.83, 27.85], [-6.37, 6.4, 27.16], [-4.5, 3.33, 26.83], [-4.5, 0.94, 26.2], [-4.5, 5.58, 26.05], [-6.37, 2.11, 25.57], [-6.37, 4.41, 25.45], [-6.36, 6.82, 24.8], [-4.49, 2.9, 24.46], [-4.49, 5.31, 23.79], [-4.49, 0.66, 23.68], [-6.36, 4.17, 23.18], [-6.36, 1.85, 23.1], [-6.37, 6.39, 22.4], [-4.51, 3.35, 22.1], [-4.51, 0.96, 21.4], [-4.5, 5.6, 21.27], [-6.41, 2.15, 20.82], [-6.38, 4.43, 20.77], [-6.45, 6.89, 20.04], [-4.55, 3.03, 19.76]], "relaxed_positions_A": [[-0.97, 3.05, 7.61], [-1.84, 6.52, 7.61], [-2.81, 1.65, 8.42], [-0.0, 5.12, 8.43], [-2.77, 4.51, 8.66], [-5.66, 1.03, 8.66], [-4.6, 3.09, 9.39], [-3.83, 6.56, 9.39], [-1.03, 4.79, 10.54], [-1.77, 1.32, 10.54], [-2.81, 3.37, 11.41], [-0.0, 6.84, 11.41], [-2.83, 6.26, 11.67], [-5.59, 2.78, 11.67], [-4.62, 4.84, 12.55], [-3.8, 1.37, 12.55], [-1.04, 6.59, 13.6], [-1.85, 3.12, 13.62], [-2.79, 5.16, 14.5], [-0.06, 1.71, 14.41], [-2.85, 1.13, 14.75], [-5.59, 4.58, 14.71], [-4.6, 6.63, 15.6], [-3.81, 3.16, 15.72], [-1.03, 1.42, 16.73], [-1.82, 4.9, 16.79], [-2.83, 6.97, 17.42], [-11.19, 3.5, 17.31], [-2.74, 2.9, 17.9], [-5.59, 6.24, 17.72], [-4.47, 1.03, 19.05], [-3.71, 4.99, 18.77], [-6.58, 3.05, 7.61], [-7.45, 6.52, 7.61], [-8.42, 1.65, 8.42], [-5.61, 5.12, 8.43], [-8.38, 4.51, 8.66], [-0.05, 1.03, 8.66], [-10.21, 3.09, 9.39], [-9.44, 6.56, 9.39], [-6.64, 4.79, 10.54], [-7.38, 1.32, 10.54], [-8.42, 3.37, 11.41], [-5.61, 6.84, 11.41], [-8.44, 6.26, 11.67], [-11.2, 2.78, 11.67], [-10.23, 4.84, 12.55], [-9.41, 1.37, 12.55], [-6.61, 6.6, 13.63], [-7.4, 3.14, 13.62], [-8.39, 5.23, 14.48], [-5.65, 1.69, 14.48], [-8.45, 1.16, 14.79], [-0.02, 4.6, 14.67], [-10.21, 6.65, 15.57], [-9.46, 3.23, 15.49], [-6.54, 1.33, 16.84], [-7.46, 4.82, 16.82], [-8.37, 6.79, 17.84], [-5.55, 3.44, 17.38], [-8.4, 2.64, 17.46], [0.04, 6.37, 17.67], [-10.27, 1.54, 18.59], [-9.52, 4.8, 18.75], [-8.26, 0.88, 30.83], [-8.26, 5.58, 30.71], [-10.13, 2.05, 30.29], [-10.13, 4.39, 30.1], [-10.13, 6.71, 29.62], [-8.26, 2.95, 29.31], [-8.26, 5.3, 28.49], [-8.26, 0.69, 28.53], [-10.13, 4.12, 27.9], [-10.13, 1.82, 27.89], [-10.13, 6.38, 27.2], [-8.26, 3.31, 26.87], [-8.26, 0.92, 26.24], [-8.26, 5.56, 26.09], [-10.13, 2.1, 25.61], [-10.13, 4.39, 25.49], [-10.14, 6.81, 24.83], [-8.25, 2.89, 24.5], [-8.26, 5.32, 23.83], [-8.25, 0.66, 23.73], [-10.15, 4.15, 23.25], [-10.13, 1.83, 23.16], [-10.15, 6.37, 22.43], [-8.26, 3.34, 22.19], [-8.24, 0.94, 21.5], [-8.27, 5.6, 21.17], [-10.12, 2.07, 20.94], [-10.16, 4.39, 20.9], [-10.04, 6.77, 20.07], [-8.35, 3.1, 19.89], [-0.78, 0.88, 30.83], [-0.78, 5.58, 30.71], [-2.65, 2.05, 30.29], [-2.65, 4.39, 30.1], [-2.65, 6.71, 29.62], [-0.78, 2.95, 29.31], [-0.78, 5.3, 28.49], [-0.78, 0.69, 28.53], [-2.65, 4.12, 27.9], [-2.65, 1.82, 27.89], [-2.65, 6.38, 27.2], [-0.78, 3.31, 26.87], [-0.78, 0.92, 26.24], [-0.78, 5.56, 26.09], [-2.65, 2.1, 25.61], [-2.65, 4.39, 25.49], [-2.65, 6.82, 24.82], [-0.8, 2.89, 24.47], [-0.78, 5.31, 23.84], [-0.79, 0.64, 23.67], [-2.64, 4.14, 23.22], [-2.66, 1.83, 23.06], [-2.61, 6.34, 22.41], [-0.79, 3.33, 22.1], [-0.79, 0.92, 21.43], [-0.79, 5.63, 20.92], [-2.6, 2.08, 20.72], [-2.65, 4.37, 20.8], [-2.75, 6.74, 20.06], [-0.63, 2.95, 19.74], [-4.52, 0.88, 30.83], [-4.52, 5.58, 30.71], [-6.39, 2.05, 30.29], [-6.39, 4.39, 30.1], [-6.39, 6.71, 29.62], [-4.52, 2.95, 29.31], [-4.52, 5.3, 28.49], [-4.52, 0.69, 28.53], [-6.39, 4.12, 27.9], [-6.39, 1.82, 27.89], [-6.39, 6.38, 27.2], [-4.52, 3.31, 26.87], [-4.52, 0.92, 26.24], [-4.52, 5.56, 26.09], [-6.39, 2.1, 25.61], [-6.39, 4.39, 25.49], [-6.38, 6.82, 24.83], [-4.51, 2.89, 24.48], [-4.51, 5.31, 23.82], [-4.51, 0.65, 23.67], [-6.38, 4.16, 23.22], [-6.38, 1.85, 23.11], [-6.39, 6.39, 22.44], [-4.51, 3.34, 22.13], [-4.54, 0.97, 21.39], [-4.53, 5.61, 21.25], [-6.43, 2.15, 20.8], [-6.41, 4.42, 20.88], [-6.46, 6.86, 20.09], [-4.57, 3.1, 19.79]], "largest_force_eV_per_A": 0.048}, "notes_on_the_results": {"warnings": ["Co₂Si relaxed to a volume 6% under that of the measured structure from which it started."]}, "run_times": ["structure search with the learned potential PET-MAD and D3 (154 atoms): 449 s on 16 vCPUs (AMD EPYC).", "r²SCAN+rVV10 relaxation of a slab in our DFT code, 7 runs (64 to 154 atoms): 58 to 489 s each on 16 vCPUs (AMD EPYC, Intel Xeon).", "r²SCAN+rVV10 single point of a slab in our DFT code, 7 runs (64 to 154 atoms): 57 to 716 s each on 16 vCPUs (AMD EPYC, Intel Xeon)."]}